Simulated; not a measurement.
{"formula": "Dy4Co3Ga16", "space_group": "P4/mmm", "property": "relaxed structure and formation energy", "method": {"name": "r²SCAN", "program": "our DFT code", "known_error": "On compounds of trivalent lanthanides with 4f in the core in our tests, it missed measured volumes by 1.5% and five formation enthalpies by 0.1 eV per atom on average. Its competing phases and elements may have used any of our builds. Put on one zero, their energies agreed within 0.13 meV per atom in nine of ten, but about one magnetic run in fifty ended in another state."}, "notes": ["A learned potential took the relaxation's first steps, and DFT finished it. No distortion of lower symmetry was looked for, except any that an order of spins or orbitals brings, so the crystal may be unstable against one.", "The hull is built from a list of measured and predicted phases of these elements, in the same method. Most of those were relaxed by a learned potential and then loosely by DFT, which in a few left the potential's cell as it was.", "The states at the Fermi level are averaged over about 0.1 eV.", "A label such as Co1 counts that element's sites, in the structure's order.", "The formation energy is relative to hcp Dy (taken without spin, though weak 5d moments would lower that metal by about 20 meV per atom in r²SCAN with 4f frozen), ferromagnetic fcc Co (lower in r²SCAN than its usual form) and α-Ga.", "Our list of phases has no other structure of this formula, so none was compared.", "Dy is calculated as trivalent, with its 4f electrons held in the core, so their moment and levels are left out. Its PAW file is pslibrary's, regenerated with an added f projector that was set by agreement with VASP.", "Holding 4f in the core leaves false steps in formation energy from one lanthanide to the next. The energy above the hull mostly cancels these steps. r²SCAN puts the magnetic metals Cr, Fe and Co too low in energy beside many of their compounds, so one that has been made can seem unstable, most of all where that element is among its competing phases. In our tests, the formation energies of CoSb, Co₂P, Zr₂Co, HfCo₂, FeGe, FeSi and Cr₃Si lay about 0.1 to 0.2 eV per atom above measured ones, but those of Pt's alloys with Cr or Fe (CrPt₃, FePt, FePt₃ and Fe₃Pt) lay about as far below. A frozen 4f shell overstates the lanthanides' contraction."], "values": {"formation_energy_eV_per_atom": -0.525, "energy_above_hull_meV_per_atom": 0, "band_gap_eV": 0.0, "states_at_fermi_level_per_eV_per_atom": 0.16, "unenhanced_sommerfeld_coefficient_mJ_per_K2_per_mol_of_atoms": 0.39, "density_g_per_cm3": 8.25, "volume_Å3_per_atom": 17.0, "magnetic_order_without_4f_moments": "none", "dimensions_of_bonding": 3, "is_polar": false, "nearest_neighbours_Å": {"Co–Ga": 2.37, "Ga–Ga": 2.53, "Dy–Ga": 2.97}, "neighbours": {"Dy": "12 Ga at 2.97 to 3.02 Å", "Co1": "6 Ga (4 at 2.37 and 2 at 2.41 Å) [octahedron]", "Co2": "8 Ga at 2.46 Å [cube]", "Ga1 and Ga3": "1 Co at 2.37 to 2.41 Å, 4 Ga at 2.61 to 2.82 Å and 4 Dy at 2.99 to 3.02 Å", "Ga2": "8 Ga (4 at 2.82 and 4 at 2.98 Å) and 4 Dy at 2.98 Å [cuboctahedron]", "Ga4": "2 Co at 2.46 Å, 7 Ga at 2.53 to 2.99 Å and 2 Dy at 2.97 Å"}, "shortest_distances_of_other_pairs_Å": {"Dy–Co": 3.35}, "lowest_mixture_of_other_formulas": [{"formula": "DyCoGa5", "space_group": "P4/mmm", "share_of_atoms": 0.685, "formation_energy_eV_per_atom": -0.462, "structure_is_from": "the Materials Project"}, {"formula": "DyGa2", "space_group": "P6/mmm", "share_of_atoms": 0.163, "formation_energy_eV_per_atom": -0.769, "structure_is_from": "the Materials Project"}, {"formula": "Dy2Co3Ga9", "space_group": "Cmcm", "share_of_atoms": 0.152, "formation_energy_eV_per_atom": -0.466, "structure_is_from": "the Materials Project"}], "energy_above_that_mixture_meV_per_atom": -12}, "structure": {"cell": {"a": 5.965, "c": 10.986}, "sites": [["Dy", "4i", 0, 0.5, 0.1952], ["Co", "1a", 0, 0, 0], ["Co", "2e", 0, 0.5, 0.5], ["Ga", "2g", 0, 0, 0.219], ["Ga", "2h", 0.5, 0.5, 0.1934], ["Ga", "4j", 0.2808, 0.2808, 0], ["Ga", "8r", 0.2494, 0.2494, 0.385]], "relaxed_in": "r²SCAN", "before_relaxation": {"source": "a calculated one from the Materials Project", "space_group": "P4/mmm", "cell": {"a": 5.964, "c": 10.981}, "sites": [["Dy", "4i", 0, 0.5, 0.1953], ["Co", "1a", 0, 0, 0], ["Co", "2e", 0, 0.5, 0.5], ["Ga", "2g", 0, 0, 0.2191], ["Ga", "2h", 0.5, 0.5, 0.1948], ["Ga", "4j", 0.2812, 0.2812, 0], ["Ga", "8r", 0.2493, 0.2493, 0.3851]]}}, "notes_on_the_results": {"notes": ["The relaxed crystal is itself among the listed phases, one from the Materials Project, and the Materials Project or the COD lists a sample in its space group.", "No lower state came from starting with parallel or opposed spins."]}, "run_times": {"relaxation_and_ground_state": ["The learned potential PET-OMat, first guess at the structure, which DFT may not use (23 atoms): 11 s on 4 vCPUs (AMD EPYC).", "Our DFT code, r²SCAN single point, 3 runs (23 atoms): from 17 s (108 k-points, light settings) to 28 s (32 k-points, spin-polarised) on 4 vCPUs (AMD EPYC), summing to 66 s.", "Our DFT code, r²SCAN single point, 9 runs: from 14 s (23 atoms, 100 k-points, spin-polarised, light settings) to 74 s (46 atoms, 50 k-points, spin-polarised, light settings) on 16 vCPUs (AMD EPYC), summing to 5.1 min.", "Our DFT code, r²SCAN relaxation (23 atoms, 100 k-points, 5 steps): 19 s on 16 vCPUs (AMD EPYC).", "Our DFT code, r²SCAN single point with band energies (23 atoms, 128 k-points, bands at 65 k-points): 21 s on 16 vCPUs (AMD EPYC).", "Together these used 97 vCPU-minutes."]}}